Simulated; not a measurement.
{"series": "Liners between Cu(111) and Ru(0001)", "what_changes": "the liner, which is one sheet, a film of about 1 nm, or a few such films", "about": "These values are gathered from the members' own records, and the series may have further members that aren't given here. A pair of members is compared in the methods that have both. The methods disagree on it if two put it in opposite orders, each by more than any stated margin, and it's otherwise too close to tell if one is within that margin. Signs are counted likewise. A percentage is null where the mean size is within the margin. Agreement between methods doesn't show that they're right.", "quantities": [{"quantity": "the specific resistance at 300 K, in fΩ m²", "methods_and_checks": ["Landauer transmission at zero bias between perfect leads, by plane-wave DFT, with every method on one structure. The value is 1/G − (1/G₁ + 1/G₂)/2, where G₁ and G₂ are the ballistic conductances of the two leads alone. This method missed its lab check. On sharp joins of 27 pairs of elemental metals, the main method differed from the resistances measured in cold, mostly sputtered multilayers by a factor of 1.8 on average, with 16 too high, and several off by over threefold. A magnet counted by a quarter of the sum of its two spins' resistances. Without the 4 pairs that mix most in those samples the mean factor was 1.6. Where two pairs' measurements differ by over 75%, it ordered them rightly 83% of the time. Through a layer of h-BN it was many orders of magnitude under the one measurement, whose transferred sheet may not have been in clean contact. We found no usable measurement for a conducting liner, a residue or a compound's join."], "members": [{"member": "4 atomic planes of Ta(110)", "note": "25:18:22 cells of Cu:Ta:Ru, with their closest rows 10° and 5° apart and strains of up to 1.4%. Other forms, in r²SCAN: 1.87 (0.02 J/m² higher).", "r²SCAN": 1.85, "PBEsol": 1.72, "LAK": 2.05}, {"member": "4 atomic planes of Ti(0001)", "note": "19:13:16 cells of Cu:Ti:Ru, with their closest rows 10° and 14° apart and strains of up to 2.4%.", "r²SCAN": 4.1, "PBEsol": 3.61, "LAK": 4.6}, {"member": "7 atomic planes of N-terminated TiN(111)", "note": "13:9:12 cells of Cu:TiN:Ru, with their closest rows of metal atoms 14° and 30° apart and strains of up to 2.5%.", "r²SCAN": 3.05, "PBEsol": 2.75, "LAK": 3.23}, {"member": "one sheet of graphene", "note": "16:16:13 cells of Cu:C:Ru, with their closest rows (zigzag in the sheet) 0° and 14° apart and strains of up to 1.8%. Other forms, in r²SCAN: 4.39 (0.01 J/m² higher).", "r²SCAN": 3.9, "PBEsol": 3.36, "LAK": 4.45}], "agreement": {"margin": 0.02, "all methods": {"on_each_member's_sign": {"agree": 4, "disagree": 0}, "on_each_pair's_order": {"agree": 6, "disagree": 0}}, "PBEsol against r²SCAN": {"on_each_member's_sign": {"agree": 4, "disagree": 0}, "on_each_pair's_order": {"agree": 6, "disagree": 0}, "mean_difference": -0.365, "mean_absolute_difference_as_percent_of_the_mean_size": 11.3, "mean_absolute_difference_in_changes_between_members_as_percent_of_their_mean_size": 18.7}, "LAK against r²SCAN": {"on_each_member's_sign": {"agree": 4, "disagree": 0}, "on_each_pair's_order": {"agree": 6, "disagree": 0}, "mean_difference": 0.358, "mean_absolute_difference_as_percent_of_the_mean_size": 11.1, "mean_absolute_difference_in_changes_between_members_as_percent_of_their_mean_size": 18.6}}}, {"quantity": "the work of adhesion (the least, where several interfaces were parted), in J/m²", "methods_and_checks": ["Plane-wave DFT, at 0 K, with the other methods as single points. Works of adhesion missed our lab check, on 12 similar pairs, nearly all with Cu. Clean cells at 0 K differed from the measurements, most of which were made hot, by 99% of their size on average (10 too high)."], "members": [{"member": "4 atomic planes of Ta(110)", "note": "25:18:22 cells of Cu:Ta:Ru, with their closest rows 10° and 5° apart and strains of up to 1.4%.", "r²SCAN": 3.51, "PBEsol": 3.63, "RPBE": 2.79}, {"member": "4 atomic planes of Ti(0001)", "note": "19:13:16 cells of Cu:Ti:Ru, with their closest rows 10° and 14° apart and strains of up to 2.4%.", "r²SCAN": 3.33, "PBEsol": 3.61, "RPBE": 2.73}, {"member": "7 atomic planes of N-terminated TiN(111)", "note": "13:9:12 cells of Cu:TiN:Ru, with their closest rows of metal atoms 14° and 30° apart and strains of up to 2.5%.", "r²SCAN": 1.84, "PBEsol": 2.18, "RPBE": 0.96}, {"member": "one sheet of graphene", "note": "16:16:13 cells of Cu:C:Ru, with their closest rows (zigzag in the sheet) 0° and 14° apart and strains of up to 1.8%.", "r²SCAN+rVV10": 0.69, "rev-vdW-DF2": 0.54, "vdW-DF-cx": 0.65}], "agreement": {"margin": 0.05, "all methods": {"on_each_member's_sign": {"agree": 4, "disagree": 0}, "on_each_pair's_order": {"agree": 2, "disagree": 0, "too_close_to_tell": 1}}, "PBEsol against r²SCAN": {"on_each_member's_sign": {"agree": 3, "disagree": 0}, "on_each_pair's_order": {"agree": 2, "disagree": 0, "too_close_to_tell": 1}, "mean_difference": 0.247, "mean_absolute_difference_as_percent_of_the_mean_size": 8.5, "mean_absolute_difference_in_changes_between_members_as_percent_of_their_mean_size": 13.2}, "RPBE against r²SCAN": {"on_each_member's_sign": {"agree": 3, "disagree": 0}, "on_each_pair's_order": {"agree": 3, "disagree": 0}, "mean_difference": -0.733, "mean_absolute_difference_as_percent_of_the_mean_size": 25.3, "mean_absolute_difference_in_changes_between_members_as_percent_of_their_mean_size": 16.8}}}]}